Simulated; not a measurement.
{"formula": "KFeCr2O8", "space_group": "C2/m", "property": "band gap", "method": {"name": "HSE06, without phonons or spin–orbit coupling", "program": "dft", "known_error": "In our tests on 44 magnetic insulators of 3d metals, HSE06 missed the measured gap, mostly an edge of absorption, by 0.7 eV on average, and was usually too wide."}, "notes": ["Whether the gap is direct is judged in the zone of the magnetic cell, which is twice as large as the crystal's primitive cell and folds its bands.", "Excitations within a partly filled d shell can absorb light far below this gap.", "The remaining notes are on the crystal's structure and ground state.", "r²SCAN+U can choose the wrong magnetic order, or give one to a crystal that really has none."], "values": {"band_gap_eV": 3.14, "gap_type": "direct", "least_direct_gap_eV": 3.14, "sizes_of_the_largest_moments_within_atomic_spheres_μB": {"Fe": 4.03}}, "structure": {"cell": {"a": 8.64, "b": 5.496, "c": 7.682, "beta": 94.9}, "sites": [["K", "2a", 0, 0, 0], ["Fe", "2c", 0, 0, 0.5], ["Cr", "4i", 0.3743, 0, 0.7074], ["O", "4i", 0.2284, 0, 0.5568], ["O", "4i", 0.3152, 0, 0.8986], ["O", "8j", 0.0191, 0.2513, 0.3156]], "relaxed_in": "r²SCAN+U (U = 2.5 eV on Fe and 1 eV on Cr)", "starting_structure": "a calculated one from the Materials Project"}, "ground_state": {"method": "r²SCAN+U", "program": "dft", "energy_above_hull_meV_per_atom": 0, "band_gap_eV": 2.23, "magnetic_order": "antiferromagnetic"}, "run_times": {"this_property": ["HSE06 single point with band energies (24 atoms, 24 k-points, bands at 6 k-points, spin-polarised): 44 s on 16 vCPUs (AMD EPYC)."]}}